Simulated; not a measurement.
{"formula": "C11H9ClN2", "space_group": "P-1", "property": "effective masses", "method": {"name": "r²SCAN+rVV10 without spin–orbit coupling or phonons, as the bare bands' conductivity masses, averaged over each edge's carriers at 300 K", "program": "The DFT code and BoltzTraP2 26.3.1"}, "notes": ["A carrier's mass is the harmonic mean over directions.", "The distance to the next band is the least at one k-point, among the states within 0.1 eV of the edge.", "A density-of-states mass gives the effective density of states at 300 K, and can lie under the conductivity mass where a band isn't parabolic.", "Values are capped at 50 mₑ. A heavier mass is only rough, and the interpolation's noise can make it far too light.", "Coordinates of k are in the reciprocal axes of the conventional cell.", "The remaining notes are on the crystal's structure and ground state.", "In a crystal of molecules, the gap in r²SCAN+rVV10 was typically 35 to 45% narrower than by G₀W₀ in our tests."], "caution": "Some of these results are doubtful; see the notes after them.", "structure": {"cell": {"a": 3.775, "b": 10.66, "c": 12.387, "alpha": 64.93, "beta": 88.11, "gamma": 88.5}, "sites": [["C", "2i", -0.0001, 0.4261, 0.2344], ["C", "2i", 0.0039, 0.6644, 0.088], ["C", "2i", 0.0965, 0.5264, 0.1224], ["C", "2i", 0.1919, 0.5312, 0.6895], ["C", "2i", 0.19, 0.2944, 0.834], ["C", "2i", 0.2186, 0.1229, 0.6937], ["C", "2i", 0.2663, 0.0358, 0.6379], ["C", "2i", 0.2898, 0.3944, 0.721], ["C", "2i", 0.339, 0.0792, 0.8106], ["C", "2i", 0.4303, 0.9069, 0.6977], ["C", "2i", 0.4649, 0.1281, 0.1869], ["H", "2i", 0.0722, 0.3182, 0.2626], ["H", "2i", 0.0884, 0.7429, 0.0019], ["H", "2i", 0.0817, 0.2211, 0.6496], ["H", "2i", 0.171, 0.0681, 0.5482], ["H", "2i", 0.2522, 0.4964, 0.0618], ["H", "2i", 0.3465, 0.1062, 0.9644], ["H", "2i", 0.3408, 0.2283, 0.1354], ["H", "2i", 0.4549, 0.3679, 0.6605], ["H", "2i", 0.47, 0.8358, 0.6567], ["N", "2i", 0.2928, 0.1558, 0.8751], ["N", "2i", 0.495, 0.9544, 0.8692], ["Cl", "2i", 0.3293, 0.6556, 0.5504]], "relaxed_in": "r²SCAN+rVV10", "starting_structure": "a measured one from the Crystallography Open Database"}, "values": {"electron_mass_mₑ": 3.6, "electron_masses_by_direction_mₑ": {"at 3° from the normal to the bc plane": 2.5, "at 5° from [011]": 3.5, "at 6° from [01−1]": 6.8}, "electron_density_of_states_mass_mₑ": 3.0, "effective_density_of_conduction_states_at_300_K_per_cm3": 1.3e+20, "conduction_bottom_at": "zone-boundary point k = (0.5, 0.5, 0.5)", "distance_to_the_next_conduction_band_eV": 0.05, "hole_mass_mₑ": 4.3, "hole_masses_by_direction_mₑ": {"at 18° from b": 2.6, "at 17° from a": 3.2, "normal to the ab plane": "over 50"}, "hole_density_of_states_mass_mₑ": 4.8, "effective_density_of_valence_states_at_300_K_per_cm3": 2.7e+20, "valence_top_at": "zone-boundary point k = (0, 0, 0.5)", "distance_to_the_next_valence_band_eV": 0.05}, "ground_state": {"method": "r²SCAN+rVV10", "program": "dft", "energy_above_hull_meV_per_atom": 247, "magnetic_order": "none"}, "notes_on_the_results": {"notes": ["Holes, whose edge lies at the zone-boundary point k = (0, 0, 0.5): 2.57 mₑ at 18° from b, 3.21 at 17° from a and 280 normal to the ab plane, with a harmonic mean of 4.26. Their density-of-states mass, with all bands and valleys, is 4.82 mₑ. At the edge's own wavevector, the next band lies 0.07 eV lower. Among the states within 0.1 eV of the edge, that vertical distance falls to about 0.05 eV.", "HSE06 puts the valence top at Γ, so the holes' masses may differ from these."], "on_the_method": {"known_error": "We have no test on crystals of molecules or on bands as narrow as its electrons' and holes', whose masses depend strongly on the functional, and whose real carriers often hop as small polarons."}}, "run_times": {"this_property": ["r²SCAN+rVV10 single point with band energies, 5 runs (46 atoms, 20 k-points): from 6 s (bands at 7 k-points) to 39 s (bands at 320 k-points) on 16 vCPUs, summing to 1.8 min.", "BoltzTraP2, band interpolation and Boltzmann transport (46 atoms, 6 bands, 335 irreducible k-points): 5 s on 4 vCPUs (AMD EPYC).", "Together these used 29 vCPU-minutes."]}}